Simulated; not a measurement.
{"fragment": "SiF2N(CH3)2", "formula": "SiC2H6NF2", "face": "hexagonal MoSi₂(10-11)", "about": "Part of a network of reactions for the thermal atomic layer deposition of MoSi2 on itself. The slab was cut from the crystal at rev-vdW-DF2's lattice (a = 4.612, c = 6.600 Å), and is 6.8 Å thick, with its lowest 45% of atoms held and Si outermost. In rev-vdW-DF2 it had the lowest surface energy, by only 0.7%, of 24 endings of 6 low-index faces that aren't polar, each in its smallest cell, at chemical potentials midway between those of the film's equilibria with its two neighbouring solids. In rev-vdW-DF2's tests of this slab with Cl, CO and an adatom, a finer k-mesh than the energies' moved an energy of adsorption by up to 0.02 eV (1.5%), a wider cell (where the site was the same) by 0.02 eV (1.3%), and more held layers by 0.03 eV (2.0%), where the percentages are of those energies' mean size. The solid MoSi2 of a cycle's reactions is the usual form, against which this one's static energy is +0.028 eV an atom in rev-vdW-DF2. The film is taken to be this form of the crystal, though it may grow in another, or be amorphous.", "method": "Plane-wave PAW DFT. rev-vdW-DF2 made the structures and vibrations, from starts that learned potentials proposed, and r²SCAN+rVV10, optB88-vdW and RPBE are single points on those structures. optB88-vdW is close kin to rev-vdW-DF2, so their agreement shows little, and RPBE has no dispersion, so it binds large fragments too weakly. A star marks what is adsorbed. Each fragment is alone in its cell on a clean face, where a film that grows is crowded and rough. Energies are electronic, with no zero-point energy unless they say so. The slab is Mo18Si42, with its lowest 27 atoms held, in a cell of 1.07 nm² by 25 Å, with a dipole correction. Its k-mesh is 2×2 shifted for structures and 3×3 for energies, which are extrapolated from a Gaussian smearing of 0.2 eV. Each energy had a search for lower electronic states. rev-vdW-DF2's also tested for a magnet, and the other methods have spin only where it found one. Free molecules and solids were relaxed in rev-vdW-DF2 too, in cells and meshes of their own, and each method has one cutoff for them and the slab. Atoms count as bonded within 1.22 times the sum of their covalent radii plus 0.1 Å, and hollows of different stacking aren't told apart. Wavenumbers are with the slab held still, so by the reduced mass the stretch of a bond to one of its atoms is too low, by up to about half where that atom is much the lighter.", "search": "The learned potential PET-MAD relaxed 112 starts, which were made by docking it at random sites. It then tried 96 changes to the lowest. Another learned potential relaxed 144 more starts. DFT relaxed 4 of the proposed structures.", "known_errors": ["Against 9 binding energies of H, O and small molecules on Ru, Rh and Ir, derived from measurements, the mean absolute error was 0.33 eV (29% of the mean size) in rev-vdW-DF2, 0.49 (43%) in r²SCAN+rVV10, 0.33 (29%) in optB88-vdW and 0.29 (25%) in RPBE. In rev-vdW-DF2, all of them were too strong. RPBE's error is mostly that of NH₃ and two alkanes, which it binds too weakly or not at all. In rev-vdW-DF2, 7 differences between them of over 0.2 eV (0.61 on average) were 25% off, and 100% had the right sign. So rev-vdW-DF2 missed our pass mark (0.2 eV and 25%, with differences under 50% off and 85% right in sign). Trends between faces are barely tested. No measured case had a halogen, a precursor or a large ligand, or was on Mo or a compound.", "A random 75 early fragments were searched again, about three times as hard and from another seed. In rev-vdW-DF2 that found a state over 0.1 eV lower (3% of a mean formation energy) in 6 of them, by at most 0.8 eV. The larger ones among them had had about 50 to 65 starts on PET-MAD, where later ones have 112."], "first_starts_that_became_something_else_on_PET-MAD": {"SiFN(CH3)2* + F*": 8, "N(CH3)2* + 2 F* + Si*": 1}, "formation_energy_eV": {"reaction": "2 CH4(g) + NH3(g) + SiH4(g) + 2 HF(g) → SiF2N(CH3)2* + 5.5 H2(g)", "rev-vdW-DF2": -2.52, "r²SCAN+rVV10": -2.6, "optB88-vdW": -2.63, "RPBE": -0.57, "range": "2.06 eV, 99% of their mean size (0.11 eV without RPBE)", "signs": "agree"}, "in_rev-vdW-DF2": {"bonded": "N to 1 Si; Si to 1 Mo and 1 Si", "bonds_to_the_slab_Å": {"N5–Si(s)": [2.01], "Si10–Mo(s)": [2.48], "Si10–Si(s)": [2.75]}, "own_bonds_Å": {"C1–N5": 1.49, "N5–C6": 1.49, "N5–Si10": 1.92, "Si10–F11": 1.62, "Si10–F12": 1.63}, "bader_charge_e": -0.45, "bader_charges_e": {"C1": 0.28, "N5": -1.47, "C6": 0.27, "Si10": 2.02, "F11": -0.86, "F12": -0.87}, "work_function_eV": {"clean": 5.07, "with_it": 4.63}, "d_band_centre_of_the_bonded_atoms_when_clean_eV": -0.1, "largest_move_of_a_slab_atom_Å": 0.22, "wavenumbers_cm-1": "55 81 117 159 179 195 196 217 232 264 320 348 371 400 503 531 766 808 871 991 1071 1088 1142 1196 1383 1414 1419 1425 1442 1447 2931 2934 3001 3008 3022 3055", "poses_and_their_eV_above_it_on_the_structures_mesh": [["N to 1 Si; Si to 1 Mo and 1 Si", 0.0], ["N to 1 Si; Si to 1 Mo and 1 Si", 0.19], ["N to 1 Si; Si to 1 Mo", 0.19], ["N to 1 Si; Si to 1 Si", 0.57]], "structure_Å": "C1 0.00 0.00 2.46; H2 1.09 -0.13 2.46; H3 -0.34 0.23 3.48; H4 -0.48 -0.93 2.14; N5 -0.37 1.14 1.57; C6 0.33 2.33 2.13; H7 1.41 2.13 2.15; H8 0.16 3.22 1.50; H9 -0.04 2.53 3.14; Si10 -2.26 1.29 1.29; F11 -2.67 2.34 2.46; F12 -2.66 -0.11 2.03; Si(s) -0.14 0.94 -0.42; Mo(s) -2.60 1.69 -1.13"}, "run_times": ["a search for a fragment's poses with the learned potential PET-MAD (72 atoms): 670 s on 16 vCPUs (AMD EPYC).", "relaxations with a learned potential, and not DFT (72 atoms): 26 s on one shared H100.", "rev-vdW-DF2 relaxation of a slab, 5 runs (60 to 72 atoms): 35 to 163 s each on 16 vCPUs (AMD EPYC, Intel Xeon).", "rev-vdW-DF2 single point on a slab, with a search for lower electronic states, 3 runs (60 to 72 atoms): 21 to 216 s each on 16 vCPUs (AMD EPYC, Intel Xeon).", "r²SCAN+rVV10 single point on a slab, with a search for lower electronic states, 2 runs (60 to 72 atoms): 94 to 153 s each on 16 vCPUs (Intel Xeon).", "optB88-vdW single point on a slab, with a search for lower electronic states, 2 runs (60 to 72 atoms): 38 to 73 s each on 16 vCPUs (Intel Xeon).", "RPBE single point on a slab, with a search for lower electronic states, 2 runs (60 to 72 atoms): 33 to 62 s each on 16 vCPUs (Intel Xeon).", "rev-vdW-DF2 force constants of an adsorbate by finite differences in the DFT code, 2 runs (72 atoms): 412 to 475 s each on 16 vCPUs (AMD EPYC, Intel Xeon)."]}